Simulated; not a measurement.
{"formula": "Ca3EuN2I2", "space_group": "Pm", "property": "Bader charges", "method": {"name": "r²SCAN, with Bader's analysis of the density", "program": "our DFT code", "known_error": "In our tests on over 100 crystals, our DFT code's and VASP's mean charges of an element differed by 0.01 e in the median, and by about 0.3 e at most, in perchlorates, where our DFT code's match a calculation with all the electrons."}, "notes": ["A Bader charge is not an oxidation state: in a salt it's usually smaller, and in an alloy it also counts how the atoms share the space.", "Our own script averages the atoms' charges, and gives any maximum of the density on a bond between two like atoms of a non-metal or metalloid to those atoms.", "The values leave out spin–orbit coupling.", "The remaining notes are on the crystal's structure and ground state.", "r²SCAN can make the volume of a compound of divalent Eu 5% too small.", "r²SCAN puts europium's filled 4f states too high, so the real gap may be much wider than r²SCAN's.", "The ground state's two gaps alone don't show whether spin–orbit coupling has inverted the bands.", "With spin–orbit coupling a gap in r²SCAN is usually too narrow, unless the bands are inverted, so it needn't be nearer the real one than the gap without.", "r²SCAN can choose the wrong magnetic order, or give one to a crystal that really has none."], "structure": {"cell": {"a": 6.635, "b": 3.825, "c": 7.696, "beta": 106.78}, "sites": [["Ca", "1a", 0, 0, 0], ["Ca", "1a", 0.4408, 0, 0.3295], ["Ca", "1b", 0.4969, 0.5, 0.0026], ["Eu", "1b", 0.9443, 0.5, 0.3365], ["N", "1a", 0.7185, 0, 0.1669], ["N", "1b", 0.2214, 0.5, 0.1659], ["I", "1a", 0.2257, 0, 0.6774], ["I", "1b", 0.7186, 0.5, 0.6711]], "relaxed_in": "r²SCAN", "starting_structure": "a calculated one, made by putting other elements into a structure from the Materials Project or the Crystallography Open Database and relaxing it with the learned potential PET-OMat"}, "values": {"mean_charges_e": {"Ca": 1.44, "Eu": 1.36, "N": -2.01, "I": -0.83}, "mean_basin_volumes_Å3": {"Ca": 13.9, "Eu": 20.4, "N": 22.2, "I": 40.2}}, "ground_state": {"method": "r²SCAN", "program": "our DFT code", "energy_above_hull_meV_per_atom": 12, "magnetic_order": "ferromagnetic"}, "notes_on_the_results": {"notes": ["The remaining notes are on the crystal's structure and ground state.", "Another structure of this formula, one from OQMD in space group P3m1, lies 7 meV per atom below the crystal."]}, "run_times": {"this_property": ["Our DFT code, r²SCAN single point with Bader charges (8 atoms, 240 k-points, spin-polarised): 65 s on 16 vCPUs (Intel Xeon)."]}}